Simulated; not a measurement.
{"molecule": "ZnMe2(NH3)", "what": "The cross section and rate for the ionisation of amminedimethylzinc by electrons, with its polarisability, in the gas", "formula": "C2H9NZn", "ligands": {"Me": "methyl", "NH3": "ammine"}, "about": "Each species is calculated as one molecule in vacuum, in its lowest form found. Molecules are chosen to fill series, and some have never been made.", "series": ["The ions of MMe2(NH3), in the gas", "The ions of Zn(NH3)X2, in the gas", "The ions of ZnMe2L (L neutral), in the gas"], "method": {"structure": "The lowest form found of the neutral, a singlet, from starts that the learned potential OrbMol-v2 proposed. It was relaxed in ωB97X-D3(BJ), in PySCF.", "cross_section": "The binary-encounter-Bethe (BEB) model of Kim and Rudd (Phys. Rev. A 50, 3954), a formula with no fitted constant, on the binding and kinetic energies of Hartree–Fock orbitals from PySCF 2.15.1. Those are in def2-TZVP. The level with the largest share (100%) of the orbital that ωB97X-D3(BJ)'s ion lacks is moved to ωB97M-V's vertical ionisation energy, as is any that lies above that, and the others keep Hartree–Fock's energies, which are often too deep. The rates depend strongly on those levels, so they're rougher than the peak. It's the total over all the ions that a collision gives, but leaves out excitation followed by autoionisation. Orbitals of like energies are listed together. Atoms beyond Ne have that basis uncontracted, and SBKJC core potentials, after Huo and Kim (Chem. Phys. Lett. 319, 576). Ionisation from those cores is left out.", "on_G₀W₀'s_levels": "The same sum, on ωB97X-D3(BJ)'s orbitals in that basis, with their binding energies from PySCF's G₀W₀ (density-fitted, by analytic continuation), and with no level moved. Each estimates a band of the photoelectron spectrum, without spin–orbit coupling, though beyond about 20 eV a real band often breaks up into satellites. Levels that DFT puts deeper than 40 eV only keep DFT's energies, and are marked so. A level's make-up is Löwdin's, in the free atoms' orbitals.", "dipole_and_polarisability": "ωB97M-V without its VV10 term, in PySCF, with all electrons in x2c-TZVPPall and diffuse functions. The polarisability is the electronic part alone, from the dipole in small static fields."}, "checks_against_measurements": ["On 13 measured peak cross sections of main-group molecules (etchants, CO2 and halides of Si, Ga, Ge and Sn), BEB on Hartree–Fock's levels is off by a mean of 1.54 Å² (20.6%), and it misses the limits that were set beforehand (20% in values, 50% in their differences, and 85% of those with the right sign). Its mean signed error is -9.8%, and its largest is 3.71 Å². Its differences between related molecules are 38% off, and 10 of the 11 that are clearly not zero have the right sign. On those 13, BEB on G₀W₀'s levels is off by 22.7%, and misses the limits too. On 7 more (alcohols, oxides of nitrogen and C2H2), which are too few to judge, the two are off by 12.5% and 20.6%, or 16.1% and 19.5% with a rough value for SiMe4.", "The rates, and the cross sections away from the peak, aren't checked.", "On 240 measured photoelectron bands up to 20 eV, of 50 small closed-shell molecules with no metal (matched in order), G₀W₀ is off by a mean of 0.24 eV (1.6%) and at most 1.0 eV, which passes the limit of 3% that was set beforehand. On 58 measured first bands of closed shells, many with heavy atoms, G₀W₀ is off by a mean of 0.15 eV (1.3%) and at most 0.5 eV, which passes the limit of 3% that was set beforehand. Radicals' aren't checked.", "On 16 measured polarisabilities (of hydrides, halides, three metallocenes and OsO4), ωB97M-V is off by a mean of 0.31 Å³ (3.6%), which passes the limit of 6% that was set beforehand, as do its trends. It had no case like this one, so this counts as unchecked."], "vertical_ionisation_energy_eV": {"ωB97M-V": 8.67, "PBE0-D3(BJ)": 8.4, "r²SCAN-D4": 8.3, "B2GP-PLYP-D3(BJ)": 8.55, "CCSD(T)": 8.67}, "Hartree–Fock_orbitals_[binding_eV,kinetic_eV,electrons]": [[9.1, 31.6, 2, "moved to the ionisation energy"], [10.3, 42.4, 2], [13.4, 31.0, 6], [13.6, 24.5, 2], [14.2, 35.4, 2], [18.4, 41.5, 4], [19.9, 284.9, 6], [20.2, 297.2, 4], [23.7, 33.7, 2], [24.0, 45.6, 2], [32.4, 49.0, 2], [104.6, 151.2, 6], [156.9, 79.2, 2], [303.7, 436.0, 4], [424.2, 601.9, 2]], "BEB_cross_section_Å²": {"10 eV": 0.252, "12 eV": 0.806, "15 eV": 2.05, "20 eV": 4.61, "30 eV": 8.44, "50 eV": 11.6, "70 eV": 12.4, "100 eV": 12.1, "200 eV": 9.92, "500 eV": 6.11, "1000 eV": 3.83}, "its_peak": {"eV": 76, "Å²": 12.4}, "BEB_rate_coefficient_for_Maxwellian_electrons_m³_per_s": {"kT = 2 eV": {"value": 4.2e-16, "with_the_methods'_highest_and_lowest_ionisation_energies": [4.2e-16, 5e-16]}, "kT = 3 eV": {"value": 3e-15, "with_the_methods'_highest_and_lowest_ionisation_energies": [3e-15, 3.3e-15]}, "kT = 5 eV": {"value": 1.8e-14, "with_the_methods'_highest_and_lowest_ionisation_energies": [1.8e-14, 1.9e-14]}, "kT = 10 eV": {"value": 8.7e-14, "with_the_methods'_highest_and_lowest_ionisation_energies": [8.7e-14, 9e-14]}}, "on_G₀W₀'s_levels": {"G₀W₀_levels_[binding_eV,kinetic_eV,electrons,make-up]": [[8.7, 34.1, 2, "87% C 2p"], [9.7, 59.2, 2, "44% C 2p, 22% N 2p"], [12.6, 37.1, 2, "41% C 2p, 24% H 1s"], [12.7, 48.2, 4, "52% C 2p, 38% H 1s"], [13.0, 25.2, 2, "58% C 2p, 39% H 1s"], [13.2, 36.7, 2, "40% N 2p, 32% C 2p"], [15.5, 278.0, 8, "92% Zn 3d"], [15.5, 300.2, 2, "98% Zn 3d"], [17.7, 40.5, 4, "64% N 2p, 31% H 1s"], [20.9, 33.8, 2, "54% C 2s, 44% H 1s"], [21.1, 37.8, 2, "51% C 2s, 39% H 1s"], [28.7, 49.8, 2, "60% N 2s, 36% H 1s"], [89.0, 150.5, 6, "100% Zn 3p", "DFT's"], [136.3, 78.8, 2, "99% Zn 3s", "DFT's"], [278.0, 435.6, 4, "100% C 1s", "DFT's"], [392.9, 601.4, 2, "100% N 1s", "DFT's"]], "BEB_cross_section_Å²": {"10 eV": 0.248, "12 eV": 0.795, "15 eV": 2.24, "20 eV": 4.99, "30 eV": 9.09, "50 eV": 12.5, "70 eV": 13.3, "100 eV": 13.2, "200 eV": 10.9, "500 eV": 6.83, "1000 eV": 4.3}, "its_peak": {"eV": 78, "Å²": 13.4}, "BEB_rate_coefficient_for_Maxwellian_electrons_m³_per_s": {"kT = 2 eV": 4.4e-16, "kT = 3 eV": 3.1e-15, "kT = 5 eV": 1.9e-14, "kT = 10 eV": 9.4e-14}, "agreement": "Its first level, at 8.73 eV, is 1% above ωB97M-V's vertical ionisation energy. Its peak is 8% above that on Hartree–Fock's levels, and its rate at kT = 3 eV is 6% above theirs."}, "in_ωB97M-V": {"dipole_moment_D": 3.92, "mean_polarisability_Å³": 10.0}, "atoms_in_ωB97X-D3(BJ)_Å": "Zn 0.000 0.000 0.000; C 1.627 -0.409 -1.032; H 1.475 -0.214 -2.110; H 1.954 -1.458 -0.938; H 2.474 0.224 -0.711; C -1.573 -0.190 1.170; H -1.696 -1.207 1.576; H -1.516 0.499 2.033; H -2.506 0.057 0.629; N -0.208 2.282 -0.522; H -1.177 2.532 -0.690; H 0.334 2.526 -1.344; H 0.123 2.853 0.249", "run_times": ["ωB97X-D3(BJ) relaxations of a neutral species, with its vibrations, and its single points in four functionals and with spin–orbit coupling, and its ions at that structure, its Hartree–Fock orbitals and its dipole in small fields, in PySCF (13 atoms): 281 s on 4 vCPUs (AMD EPYC).", "ωB97X-D3(BJ) single points of a neutral and its cation, with the neutral's Hartree–Fock orbitals and G0W0 levels, in PySCF (13 atoms): 66 s on 4 vCPUs (Intel Xeon)."]}